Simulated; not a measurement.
{"material": "amorphous Ca₂La₂O₅ on 4H-SiC", "family": "amorphous insulators on GaN and silicon carbide", "design": {"channel": "4H-SiC", "host": "Ca", "guest": "La", "share": 0.5, "nitrogen": 0}, "what": "one cell of amorphous Ca₂La₂O₅", "formula": "Ca22La22O55", "method": "Quenched from the melt with the learned potential PET-MAD, which also gave the vibrations, and relaxed with its cell in r²SCAN (our DFT code). The gap with vibrations is from one snapshot, so its difference from the gap at rest is noisy. A gap is at Γ. It passes over one filled level for every 20 anions, and up to as many empty ones that are spread over fewer than ten atoms. The optical permittivity is from r²SCAN in VASP.", "check_against_measurements": {"summary": "Barriers for holes were compared with 18 photoemission values from three groups, mostly of simple oxides on GaN. A change of insulator within one group's values was 0.63 eV off, against 1.03 eV for predicting no change, but among the metal oxides alone it was hardly better than predicting no change. Barriers for electrons failed the same check (1.6 eV off, no better than no change), and oxynitrides, the interface's own dipole and the other properties are unchecked.", "properties": {"barrier for holes": {"bar": "missed, with an error in a change of 0.63 eV, where 0.5 was allowed and predicting no change gives 1.03", "least_change_taken_as_resolved": "0.65 eV"}}, "failed": {"barrier for electrons": "an error in a change of 1.63 eV, against a bar of 0.50 and 1.60 for predicting no change"}}, "known_limit": "Against 12 measured cases on GaN and SiC, ten of this method's conduction edges were within about 0.8 eV, as often high as low. MgO's was about 3 eV too low, and that of an oxide of Al and Ti 1.5 eV too high. So a change in the barrier for electrons between insulators was no better than predicting none.", "caveats": ["By our own rule, a cell is partly crystallised if its cations' strongest Bragg peak is over half a perfect crystal's. Glassy ones have 0.15 to 0.4 of it, and some lie between.", "The hybrid's gaps of these glasses can miss those of real films by about 2 eV either way. Silica's is 9.9 eV against a measured 8.9 (Afanas'ev and Stesmans, 2000), and MgO's barriers on GaN are 2.3 eV for holes and 0.1 for electrons, against a measured 1.2 and 2.8 (Supardan and colleagues, 2019)."], "quench_ps": 13.8, "partly_crystallised": false, "density_g_cm3": 4.395, "optical_permittivity_zz": 3.566, "gap_ev": {"r2scan": 3.42, "hse06": 4.398, "dielectric_dependent_pbe0": 5.385, "dielectric_dependent_pbe0_with_vibrations": 5.279}, "cations": {"Ca": {"anions_around": 4.909, "median_bond_angstrom": 2.31}, "La": {"anions_around": 5.636, "median_bond_angstrom": 2.417}}, "largest_force_left_ev_angstrom": 0.043, "structure_from_learned_potential": {"lattice_angstrom": [[12.198, 0.0, 0.0], [0.0, 12.198, 0.0], [0.0, 0.0, 12.198]], "sites_fractional": [["O", 0.3275, 0.0954, 0.3996], ["Ca", 0.8171, 0.7831, 0.7039], ["Ca", 0.6402, 0.0793, 0.256], ["Ca", 0.1681, 0.1953, 0.4711], ["O", 0.8197, 0.4242, 0.5571], ["O", 0.6211, 0.8467, 0.967], ["La", 0.1891, 0.8188, 0.4573], ["Ca", 0.1439, 0.4953, 0.3467], ["Ca", 0.9635, 0.017, 0.4296], ["La", 0.4509, 0.8553, 0.0729], ["O", 0.4853, 0.4096, 0.136], ["O", 0.6669, 0.2359, 0.5924], ["Ca", 0.7955, 0.5235, 0.7213], ["La", 0.3135, 0.6838, 0.8594], ["O", 0.5354, 0.2929, 0.3627], ["O", 0.787, 0.7411, 0.3857], ["O", 0.2714, 0.5336, 0.221], ["O", 0.7109, 0.4932, 0.3494], ["Ca", 0.3711, 0.362, 0.2775], ["O", 0.3801, 0.6045, 0.6956], ["La", 0.8711, 0.5763, 0.4492], ["Ca", 0.1581, 0.5679, 0.0746], ["O", 0.278, 0.4956, 0.9553], ["O", 0.9138, 0.8834, 0.841], ["O", 0.3856, 0.8663, 0.8431], ["La", 0.1567, 0.8214, 0.1594], ["O", 0.0185, 0.698, 0.0947], ["La", 0.657, 0.3676, 0.2], ["O", 0.6265, 0.5562, 0.6477], ["Ca", 0.9083, 0.1129, 0.1857], ["O", 0.0205, 0.4367, 0.0236], ["O", 0.1345, 0.8416, 0.6368], ["La", 0.3508, 0.2466, 0.749], ["O", 0.4663, 0.0911, 0.7199], ["La", 0.6355, 0.6622, 0.2972], ["O", 0.8705, 0.919, 0.5687], ["O", 0.5796, 0.0385, 0.4265], ["Ca", 0.1229, 0.278, 0.0459], ["O", 0.8105, 0.9932, 0.3159], ["La", 0.5023, 0.7092, 0.5811], ["O", 0.2445, 0.3574, 0.4198], ["La", 0.5617, 0.9302, 0.7947], ["La", 0.2425, 0.0932, 0.2309], ["O", 0.002, 0.1423, 0.581], ["La", 0.2815, 0.9603, 0.7017], ["O", 0.4838, 0.3192, 0.8657], ["Ca", 0.0973, 0.1879, 0.7431], ["O", 0.9768, 0.1781, 0.0224], ["O", 0.7434, 0.2051, 0.1604], ["Ca", 0.4361, 0.9289, 0.3734], ["O", 0.1845, 0.9844, 0.0849], ["O", 0.6927, 0.0603, 0.8461], ["La", 0.6215, 0.2183, 0.7792], ["O", 0.4687, 0.5621, 0.442], ["O", 0.976, 0.5338, 0.304], ["O", 0.2045, 0.6319, 0.4626], ["O", 0.2853, 0.7247, 0.0501], ["O", 0.4507, 0.3554, 0.6244], ["O", 0.7656, 0.6912, 0.1491], ["Ca", 0.5088, 0.4908, 0.7782], ["O", 0.2464, 0.148, 0.6321], ["O", 0.7593, 0.4576, 0.0588], ["O", 0.3611, 0.86, 0.5476], ["O", 0.5543, 0.7883, 0.4125], ["O", 0.0476, 0.8635, 0.3303], ["Ca", 0.0957, 0.6509, 0.6504], ["La", 0.6726, 0.651, 0.9859], ["Ca", 0.4085, 0.5678, 0.0798], ["La", 0.6178, 0.4182, 0.5074], ["O", 0.4895, 0.9834, 0.1938], ["Ca", 0.3714, 0.3362, 0.0076], ["La", 0.8601, 0.3239, 0.9588], ["O", 0.1293, 0.0242, 0.8034], ["Ca", 0.7833, 0.9473, 0.9571], ["O", 0.4985, 0.6986, 0.1707], ["Ca", 0.902, 0.5498, 0.139], ["O", 0.9718, 0.3187, 0.79], ["Ca", 0.3663, 0.6598, 0.3167], ["La", 0.883, 0.8237, 0.2304], ["O", 0.7509, 0.3542, 0.8], ["Ca", 0.9692, 0.7234, 0.9145], ["O", 0.1567, 0.4661, 0.657], ["La", 0.7102, 0.9043, 0.4757], ["O", 0.2743, 0.2582, 0.149], ["O", 0.1175, 0.645, 0.837], ["O", 0.6411, 0.8301, 0.6545], ["O", 0.0722, 0.1258, 0.3129], ["La", 0.3136, 0.4807, 0.554], ["O", 0.8051, 0.6561, 0.8561], ["O", 0.9108, 0.9481, 0.0897], ["O", 0.9156, 0.643, 0.6279], ["Ca", 0.0434, 0.0105, 0.9658], ["La", 0.1182, 0.4475, 0.8356], ["Ca", 0.9984, 0.9555, 0.6927], ["O", 0.4968, 0.6129, 0.9194], ["La", 0.857, 0.2656, 0.6336], ["O", 0.2127, 0.2769, 0.8785], ["O", 0.296, 0.8307, 0.2917], ["La", 0.4782, 0.1707, 0.5001]]}, "structure_after_r2scan": {"lattice_angstrom": [[12.19, 0.27, 0.029], [0.27, 12.227, 0.061], [0.029, 0.061, 12.219]], "sites_fractional": [["O", 0.3286, 0.0939, 0.4003], ["Ca", 0.8143, 0.7853, 0.7066], ["Ca", 0.628, 0.0835, 0.2604], ["Ca", 0.1693, 0.1962, 0.4663], ["O", 0.8182, 0.423, 0.5552], ["O", 0.6183, 0.8505, 0.9649], ["La", 0.1897, 0.8035, 0.4562], ["Ca", 0.1472, 0.5022, 0.3494], ["Ca", 0.9666, 0.0157, 0.4285], ["La", 0.4477, 0.8608, 0.0677], ["O", 0.485, 0.4089, 0.1371], ["O", 0.6714, 0.2351, 0.5893], ["Ca", 0.7922, 0.5219, 0.7197], ["La", 0.3127, 0.6869, 0.8564], ["O", 0.5364, 0.2894, 0.363], ["O", 0.7955, 0.7402, 0.3786], ["O", 0.2776, 0.5444, 0.2283], ["O", 0.7086, 0.495, 0.3483], ["Ca", 0.373, 0.3659, 0.2816], ["O", 0.3733, 0.6006, 0.6955], ["La", 0.8751, 0.5701, 0.4487], ["Ca", 0.1647, 0.5712, 0.0816], ["O", 0.2821, 0.5005, 0.9575], ["O", 0.911, 0.88, 0.8369], ["O", 0.3834, 0.8679, 0.8361], ["La", 0.1613, 0.8279, 0.1581], ["O", 0.0265, 0.7022, 0.0999], ["La", 0.6566, 0.3669, 0.2012], ["O", 0.6209, 0.5503, 0.6474], ["Ca", 0.904, 0.1123, 0.1847], ["O", 0.0263, 0.4427, 0.0244], ["O", 0.1238, 0.8569, 0.6264], ["La", 0.3404, 0.2479, 0.7561], ["O", 0.4723, 0.0901, 0.7115], ["La", 0.6513, 0.6667, 0.2848], ["O", 0.8656, 0.9237, 0.5703], ["O", 0.5747, 0.0308, 0.4281], ["Ca", 0.118, 0.2795, 0.0647], ["O", 0.8118, 0.9917, 0.3155], ["La", 0.5016, 0.7014, 0.5801], ["O", 0.2443, 0.3596, 0.4214], ["La", 0.5591, 0.93, 0.788], ["La", 0.2563, 0.0927, 0.2284], ["O", 0.0022, 0.1451, 0.5789], ["La", 0.2742, 0.9637, 0.6931], ["O", 0.4779, 0.3143, 0.8676], ["Ca", 0.1015, 0.2064, 0.7296], ["O", 0.9716, 0.1872, 0.0256], ["O", 0.7352, 0.2007, 0.1666], ["Ca", 0.4328, 0.9251, 0.3779], ["O", 0.1968, 0.9883, 0.0796], ["O", 0.6892, 0.0559, 0.8415], ["La", 0.6161, 0.2165, 0.7748], ["O", 0.455, 0.5556, 0.4495], ["O", 0.9784, 0.529, 0.3007], ["O", 0.1635, 0.6173, 0.4956], ["O", 0.29, 0.7279, 0.0485], ["O", 0.4538, 0.3482, 0.6277], ["O", 0.7763, 0.702, 0.1382], ["Ca", 0.5063, 0.4837, 0.7791], ["O", 0.2548, 0.1425, 0.6247], ["O", 0.7605, 0.4639, 0.0647], ["O", 0.355, 0.8504, 0.5458], ["O", 0.5521, 0.777, 0.405], ["O", 0.0526, 0.8622, 0.3313], ["Ca", 0.075, 0.679, 0.6547], ["La", 0.6717, 0.6536, 0.9821], ["Ca", 0.4144, 0.5682, 0.0731], ["La", 0.6148, 0.4146, 0.5056], ["O", 0.4729, 0.9899, 0.1928], ["Ca", 0.3684, 0.333, 0.0124], ["La", 0.8617, 0.3339, 0.9531], ["O", 0.1216, 0.039, 0.797], ["Ca", 0.7827, 0.9488, 0.9573], ["O", 0.5103, 0.6966, 0.1568], ["Ca", 0.9069, 0.5519, 0.1372], ["O", 0.9706, 0.3357, 0.7872], ["Ca", 0.3904, 0.6619, 0.3067], ["La", 0.8914, 0.8264, 0.2272], ["O", 0.7435, 0.3512, 0.8002], ["Ca", 0.9675, 0.7249, 0.9213], ["O", 0.2042, 0.3776, 0.6891], ["La", 0.7124, 0.8985, 0.473], ["O", 0.2765, 0.2638, 0.1601], ["O", 0.1158, 0.6475, 0.8308], ["O", 0.6387, 0.8241, 0.6492], ["O", 0.0757, 0.1234, 0.3094], ["La", 0.3087, 0.4747, 0.5609], ["O", 0.8091, 0.6528, 0.8559], ["O", 0.9199, 0.9522, 0.0849], ["O", 0.9042, 0.6418, 0.6251], ["Ca", 0.052, 0.0246, 0.9654], ["La", 0.1244, 0.4483, 0.8447], ["Ca", 0.9886, 0.9706, 0.6939], ["O", 0.4986, 0.6133, 0.9127], ["La", 0.8531, 0.2641, 0.6344], ["O", 0.2131, 0.2767, 0.905], ["O", 0.2986, 0.8248, 0.293], ["La", 0.4718, 0.1679, 0.5064]]}, "run_times": ["r²SCAN and HSE06 on the channel's crystal in our DFT code (8 atoms): 8 s on 16 vCPUs (Intel Xeon).", "melt, quench and vibrations of the glass with PET-MAD, 6 runs (99 atoms): 1,906 to 2,664 s each on 4 vCPUs (AMD EPYC).", "r²SCAN relaxation of the glass in our DFT code, 6 runs (99 atoms): 201 to 595 s each on 16 vCPUs (AMD EPYC).", "levels of the glass in our DFT code, once with HSE06 and twice with dielectric-dependent PBE0, 6 runs (99 atoms): 333 to 953 s each on 16 vCPUs (AMD EPYC, Intel Xeon).", "melt and quench of the insulator on the channel with PET-MAD, 10 runs (270 atoms): 987 to 1,570 s each on 16 vCPUs (AMD EPYC, Intel Xeon).", "r²SCAN relaxation of the stack in our DFT code, 10 runs (366 atoms): 241 to 545 s each on 16 vCPUs (AMD EPYC, Intel Xeon)."]}